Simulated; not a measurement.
{"formula": "Cu2O2F", "space_group": "I4/mmm", "property": "relaxed structure and formation energy", "method": {"name": "r²SCAN", "program": "dft", "known_error": "On oxides and halides in our tests, it missed measured formation enthalpies by 0.07 eV per atom and volumes by 1% on average. Its competing phases and elements may have used any of our builds. Put on one zero, their energies agreed within 0.13 meV per atom in nine of ten, but about one magnetic run in fifty ended in another state."}, "notes": ["A learned potential took the relaxation's first steps, and DFT finished it. No distortion of lower symmetry was looked for, except any that an order of spins or orbitals brings, so the crystal may be unstable against one.", "The hull is built from a list of measured and predicted phases of these elements, in the same method. Most of those were relaxed by a learned potential and then loosely by DFT, which in a few left the potential's cell as it was.", "In our tests the cohesive energies of 22 transition metals missed by 0.4 eV per atom on average, and a compound carries its elements' errors in proportion.", "The states at the Fermi level are averaged over about 0.1 eV.", "The formation energy is relative to fcc Cu, O₂ molecules and F₂ molecules.", "Our list of phases has no other structure of this formula, so none was compared.", "Without a U, r²SCAN can turn an insulating oxide or halide with moments into a metal.", "r²SCAN can give a metal moments that are too large, or that the real one lacks, and can choose the wrong order."], "caution": "Some of these results are doubtful; see the notes after them.", "values": {"formation_energy_eV_per_atom": -0.858, "energy_above_hull_meV_per_atom": 162, "cohesive_energy_eV_per_atom": 3.73, "band_gap_eV": 0.0, "states_at_fermi_level_per_eV_per_atom": 0.34, "unenhanced_sommerfeld_coefficient_mJ_per_K2_per_mol_of_atoms": 0.8, "density_g_per_cm3": 4.36, "volume_Å3_per_atom": 13.57, "magnetic_order": "antiferromagnetic", "kind_of_order_is_decided_in_this_method": true, "net_moment_μB_per_formula_unit": 0.0, "dimensions_of_bonding": 3, "is_polar": false, "nearest_neighbours_Å": {"Cu–F": 1.92, "Cu–O": 1.94}, "neighbours": {"Cu": "1 F at 1.92 Å and 4 O at 1.94 Å [CuFO₄ square pyramid]", "O": "4 Cu at 1.94 Å", "F": "2 Cu at 1.92 Å (180° apart)"}, "shortest_distances_of_other_pairs_Å": {"Cu–Cu": 2.83}, "lowest_mixture_of_other_formulas": [{"formula": "Cu2OF2", "space_group": "C2/c", "share_of_atoms": 0.5, "formation_energy_eV_per_atom": -1.414, "structure_is_from": "our own calculations"}, {"formula": "Cu3O4", "space_group": "P2_1/c", "share_of_atoms": 0.467, "formation_energy_eV_per_atom": -0.668, "structure_is_by_analogy": true}, {"formula": "O2", "space_group": "C2/m", "share_of_atoms": 0.033, "formation_energy_eV_per_atom": -0.028, "structure_is_from": "the Materials Project"}], "energy_above_that_mixture_meV_per_atom": 162}, "structure": {"cell": {"a": 3.751, "c": 9.649}, "sites": [["Cu", "4e", 0, 0, 0.1992], ["O", "4d", 0, 0.5, 0.25], ["F", "2a", 0, 0, 0]], "relaxed_in": "r²SCAN", "before_relaxation": {"source": "a calculated one from the Alexandria database", "space_group": "I4/mmm", "cell": {"a": 3.717, "c": 10.243}, "sites": [["Cu", "4e", 0, 0, 0.1914], ["O", "4d", 0, 0.5, 0.25], ["F", "2a", 0, 0, 0]]}}, "notes_on_the_results": {"notes": ["Through its 4 O and 1 F, Cu shares edges with 4 Cu, and corners with 5 Cu (Cu–O/F–Cu 151 to 180°).", "In its magnetic order, a distortion strains the crystal by up to 0.3%, which is averaged out in the structure that is given."]}, "run_times": {"relaxation_and_ground_state": ["The learned potential PET-MAD, first guess at the structure, which DFT may not use (5 atoms): 17 s on 4 vCPUs (AMD EPYC).", "r²SCAN single point, 14 runs: from 4 s (5 atoms, 288 k-points, spin-polarised, light settings) to 22 s (5 atoms, 1,600 k-points, spin-polarised) on 4 vCPUs, summing to 2.6 min.", "r²SCAN single point, 3 runs (10 atoms, spin-polarised): from 7 s (128 k-points, light settings) to 20 s (800 k-points) on 16 vCPUs, summing to 38 s.", "r²SCAN relaxation (5 atoms, 576 k-points, spin-polarised, 9 steps): 15 s on 4 vCPUs (AMD EPYC).", "r²SCAN relaxation, 3 runs (spin-polarised): from 12 s (10 atoms, 300 k-points, 6 steps) to 14 s (10 atoms, 288 k-points, 7 steps) on 16 vCPUs (Intel Xeon), summing to 39 s.", "r²SCAN single point with band energies (10 atoms, 800 k-points, bands at 268 k-points, spin-polarised): 31 s on 16 vCPUs (Intel Xeon).", "Together these used 41 vCPU-minutes."]}}